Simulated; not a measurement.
{"formula": "LiPd6Si4", "space_group": "P-6m2", "property": "relaxed structure and formation energy", "method": {"name": "r²SCAN", "program": "dft", "known_error": "On alloys and other crystals with few anions or none in our tests, it missed measured formation enthalpies by 0.05 eV per atom and volumes by 1.5% on average. Its competing phases and elements may have used any of our builds. Put on one zero, their energies agreed within 0.13 meV per atom in nine of ten, but about one magnetic run in fifty ended in another state."}, "notes": ["A learned potential took the relaxation's first steps, and DFT finished it. No distortion of lower symmetry was looked for, except any that an order of spins or orbitals brings, so the crystal may be unstable against one.", "The hull is built from a list of measured and predicted phases of these elements, in the same method. Most of those were relaxed by a learned potential and then loosely by DFT, which in a few left the potential's cell as it was.", "In our tests the cohesive energies of 22 transition metals missed by 0.4 eV per atom on average, and a compound carries its elements' errors in proportion.", "The states at the Fermi level are averaged over about 0.1 eV.", "A label such as Pd1 counts that element's sites, in the structure's order.", "The formation energy is relative to bcc Li, fcc Pd (ferromagnetic in r²SCAN, unlike the real metal; the moments lower that metal by about 10 meV per Pd atom) and diamond Si.", "Our list of phases has no other structure of this formula, so none was compared."], "values": {"formation_energy_eV_per_atom": -0.628, "energy_above_hull_meV_per_atom": 0, "cohesive_energy_eV_per_atom": 4.71, "band_gap_eV": 0.0, "states_at_fermi_level_per_eV_per_atom": 0.22, "unenhanced_sommerfeld_coefficient_mJ_per_K2_per_mol_of_atoms": 0.52, "density_g_per_cm3": 7.73, "volume_Å3_per_atom": 14.79, "magnetic_order": "none", "dimensions_of_bonding": 3, "is_polar": false, "nearest_neighbours_Å": {"Pd–Si": 2.39, "Li–Si": 2.92}, "neighbours": {"Li": "6 Si at 2.92 Å and 6 Pd at 3.05 Å", "Pd1": "5 Si (4 at 2.52 and 1 at 2.53 Å) and 6 Pd (2 at 2.84 and 4 at 2.87 Å)", "Pd2": "4 Si (2 at 2.39 and 2 at 2.48 Å), 6 Pd (4 at 2.87 and 2 at 2.97 Å) and 2 Li at 3.05 Å", "Si1": "9 Pd (6 at 2.48 and 3 at 2.53 Å) [tricapped trigonal prism]", "Si2": "6 Pd (2 at 2.39 and 4 at 2.52 Å) and 2 Li at 2.92 Å"}, "shortest_distances_of_other_pairs_Å": {"Si–Si": 3.24, "Li–Li": 3.6}, "lowest_mixture_of_other_formulas": [{"formula": "Pd2Si", "space_group": "P-62m", "share_of_atoms": 0.545, "formation_energy_eV_per_atom": -0.683, "structure_is_from": "the Materials Project"}, {"formula": "LiPd2Si2", "space_group": "Cmcm", "share_of_atoms": 0.455, "formation_energy_eV_per_atom": -0.556, "structure_is_from": "OQMD"}], "energy_above_that_mixture_meV_per_atom": -3}, "structure": {"cell": {"a": 7.227, "c": 3.597}, "sites": [["Li", "1a", 0, 0, 0], ["Pd", "3j", 0.5355, 0.4645, 0], ["Pd", "3k", 0.1966, 0.8034, 0.5], ["Si", "1c", "1/3", "2/3", 0], ["Si", "3k", 0.8159, 0.1841, 0.5]], "relaxed_in": "r²SCAN", "before_relaxation": {"source": "a calculated one from the Alexandria database", "space_group": "P-6m2", "cell": {"a": 7.268, "c": 3.636}, "sites": [["Li", "1a", 0, 0, 0], ["Pd", "3j", 0.5357, 0.4643, 0], ["Pd", "3k", 0.1963, 0.8037, 0.5], ["Si", "1c", "1/3", "2/3", 0], ["Si", "3k", 0.8153, 0.1847, 0.5]]}}, "notes_on_the_results": {"notes": ["The relaxed crystal is itself among the listed phases, one from Alexandria.", "No lower state came from starting with parallel spins."]}, "run_times": {"relaxation_and_ground_state": ["The learned potential PET-MAD, first guess at the structure, which DFT may not use (11 atoms): 17 s on 4 vCPUs (AMD EPYC).", "r²SCAN single point, 5 runs (11 atoms): from 9 s (250 k-points, light settings) to 22 s (686 k-points) on 4 vCPUs (Intel Xeon), summing to 79 s.", "r²SCAN relaxation (11 atoms, 250 k-points, 5 steps): 20 s on 4 vCPUs (Intel Xeon).", "r²SCAN relaxation (11 atoms, 686 k-points, 5 steps): 18 s on 16 vCPUs (Intel Xeon).", "r²SCAN single point with band energies (11 atoms, 396 k-points, bands at 132 k-points): 20 s on 16 vCPUs (Intel Xeon).", "Together these used 18 vCPU-minutes."]}}